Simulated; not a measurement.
{"formula": "Ag2HgGeSe3S", "space_group": "Cm", "property": "shifts of the vibrations at Γ with pressure", "method": {"name": "harmonic modes at Γ, from force constants by displacements in r²SCAN+rVV10, in cells with 1% less and more volume, with the shape and atoms relaxed", "program": "The DFT code, with our own scripts for the modes and their slopes", "known_error": "In our tests on 14 insulators without moments, half of 62 measured slopes, all under 10 cm⁻¹ per GPa, were met within 0.4, and nine in ten within 1.1."}, "notes": ["A Grüneisen parameter is −d ln ν/d ln V, and a slope is that times the frequency over the bulk modulus, both at zero pressure and 0 K.", "Under 50 cm⁻¹ neither a Grüneisen parameter nor a slope counts as a value, since a small error in the forces can change them much.", "In our tests, two codes' Grüneisen parameters differed by up to 0.15 for lines above 170 cm⁻¹, and mostly by up to 0.4 for those from 90 to 150, and none under 90 was compared. For a line near 90 cm⁻¹ that pressure softens fast, they were −5.9 and −4.4.", "Polar modes are taken at their transverse frequencies.", "The cell's angles change too, so the axes' changes needn't add up to the volume's.", "Wavevectors q are in the reciprocal axes of the conventional cell.", "The values leave out spin–orbit coupling.", "The remaining notes are on the crystal's structure and ground state.", "r²SCAN+rVV10 puts Cu's and Ag's filled d levels too high, so such a compound's gap is typically 0.6 to 1.1 eV too narrow, and can close."], "caution": "Some of these results are doubtful; see the notes after them.", "values": {"highest_mode_slope_cm-1_per_GPa": 10.4, "highest_mode_gruneisen_parameter": 1.23, "least_gruneisen_parameter_of_modes_from_50_cm-1": -0.6, "modes": [{"frequency_cm-1": 9, "symmetry": "A″", "allowed_in": "Raman and infrared", "gruneisen_parameter": null, "slope_cm-1_per_GPa": null, "kinetic_energy_and_motion": "Ag 50%, Hg 33%, Se 16%"}, {"frequency_cm-1": 26, "symmetry": "A′", "allowed_in": "Raman and infrared", "gruneisen_parameter": null, "slope_cm-1_per_GPa": null, "kinetic_energy_and_motion": "Hg 54%, Ag 30%"}, {"frequency_cm-1": 37, "symmetry": "A″", "allowed_in": "Raman and infrared", "gruneisen_parameter": null, "slope_cm-1_per_GPa": null, "kinetic_energy_and_motion": "Ag 68%, Se 18%"}, {"frequency_cm-1": 41, "symmetry": "A′", "allowed_in": "Raman and infrared", "gruneisen_parameter": null, "slope_cm-1_per_GPa": null, "kinetic_energy_and_motion": "Hg 54%, Se 16%"}, {"frequency_cm-1": 56, "symmetry": "A′", "allowed_in": "Raman and infrared", "gruneisen_parameter": -0.6, "slope_cm-1_per_GPa": -0.8, "kinetic_energy_and_motion": "Ag 79%"}, {"frequency_cm-1": 59, "symmetry": "A″", "allowed_in": "Raman and infrared", "gruneisen_parameter": 0.2, "slope_cm-1_per_GPa": 0.3, "kinetic_energy_and_motion": "Ag 77%"}, {"frequency_cm-1": 103, "symmetry": "A″", "allowed_in": "Raman and infrared", "gruneisen_parameter": 0.0, "slope_cm-1_per_GPa": 0.0, "kinetic_energy_and_motion": "Se 36%, Ag 26%, Hg 25%"}, {"frequency_cm-1": 104, "symmetry": "A′", "allowed_in": "Raman and infrared", "gruneisen_parameter": 1.4, "slope_cm-1_per_GPa": 3.4, "kinetic_energy_and_motion": "Ag 34%, Ge 21%, Se 21%"}, {"frequency_cm-1": 115, "symmetry": "A′", "allowed_in": "Raman and infrared", "gruneisen_parameter": 0.5, "slope_cm-1_per_GPa": 1.2, "kinetic_energy_and_motion": "Ag 48%, Se 36%"}, {"frequency_cm-1": 150, "symmetry": "A″", "allowed_in": "Raman and infrared", "gruneisen_parameter": 0.8, "slope_cm-1_per_GPa": 2.6, "kinetic_energy_and_motion": "Se 85%"}, {"frequency_cm-1": 159, "symmetry": "A′", "allowed_in": "Raman and infrared", "gruneisen_parameter": 2.0, "slope_cm-1_per_GPa": 7.4, "kinetic_energy_and_motion": "Se 69%, Ag 19%"}, {"frequency_cm-1": 160, "symmetry": "A″", "allowed_in": "Raman and infrared", "gruneisen_parameter": 0.8, "slope_cm-1_per_GPa": 3.0, "kinetic_energy_and_motion": "Se 76%"}, {"frequency_cm-1": 164, "symmetry": "A′", "allowed_in": "Raman and infrared", "gruneisen_parameter": 0.8, "slope_cm-1_per_GPa": 3.1, "kinetic_energy_and_motion": "Se 89%"}, {"frequency_cm-1": 171, "symmetry": "A″", "allowed_in": "Raman and infrared", "gruneisen_parameter": 1.37, "slope_cm-1_per_GPa": 5.4, "kinetic_energy_and_motion": "Se 78%"}, {"frequency_cm-1": 174, "symmetry": "A′", "allowed_in": "Raman and infrared", "gruneisen_parameter": 1.45, "slope_cm-1_per_GPa": 5.8, "kinetic_energy_and_motion": "Se 71%"}, {"frequency_cm-1": 215, "symmetry": "A′", "allowed_in": "Raman and infrared", "gruneisen_parameter": 0.87, "slope_cm-1_per_GPa": 4.3, "kinetic_energy_and_motion": "Se 72%, Ge 16%"}, {"frequency_cm-1": 245, "symmetry": "A′", "allowed_in": "Raman and infrared", "gruneisen_parameter": 1.96, "slope_cm-1_per_GPa": 11.1, "kinetic_energy_and_motion": "S 80%"}, {"frequency_cm-1": 249, "symmetry": "A″", "allowed_in": "Raman and infrared", "gruneisen_parameter": 1.02, "slope_cm-1_per_GPa": 5.9, "kinetic_energy_and_motion": "S 81%"}, {"frequency_cm-1": 251, "symmetry": "A″", "allowed_in": "Raman and infrared", "gruneisen_parameter": 1.04, "slope_cm-1_per_GPa": 6.0, "kinetic_energy_and_motion": "Ge 59%, Se 41%"}, {"frequency_cm-1": 258, "symmetry": "A′", "allowed_in": "Raman and infrared", "gruneisen_parameter": 0.53, "slope_cm-1_per_GPa": 3.1, "kinetic_energy_and_motion": "Ge 57%, Se 34%"}, {"frequency_cm-1": 366, "symmetry": "A′", "allowed_in": "Raman and infrared", "gruneisen_parameter": 1.23, "slope_cm-1_per_GPa": 10.4, "kinetic_energy_and_motion": "S 69%, Ge 30%; stretches Ge–S"}], "bulk_modulus_GPa": 43, "percent_change_of_axes_for_1_percent_of_volume": {"a": 0.14, "b": 0.41, "c": 0.41}}, "structure": {"cell": {"a": 8.222, "b": 8.218, "c": 7.162, "beta": 124.41}, "sites": [["Ag", "4b", 0, 0.2248, 0], ["Hg", "2a", 0.5645, 0, 0.491], ["Ge", "2a", 1.0341, 0, 0.4804], ["Se", "2a", 0.6822, 0, 0.2178], ["Se", "4b", 0.1244, 0.2282, 0.7251], ["S", "2a", 0.1595, 0, 0.2761]], "relaxed_in": "r²SCAN+rVV10", "starting_structure": "a calculated one from the Open Quantum Materials Database"}, "ground_state": {"method": "r²SCAN+rVV10", "program": "dft", "energy_above_hull_meV_per_atom": 24, "magnetic_order": "none"}, "notes_on_the_results": {"notes": ["The lowest frequency is too near zero to tell whether the crystal would distort, since for such a vibration a real one under 20 cm⁻¹ can't be told from an imaginary one.", "Its harmonic spectrum, by frozen waves, has a mode of 12i cm⁻¹ at q = (0, 0, 1/2), so the crystal may distort at 0 K, and all of this is for the undistorted structure.", "The remaining notes are on the crystal's structure and ground state.", "The crystal's relaxation moved far from the starting structure."]}, "run_times": {"this_property": ["r²SCAN+rVV10 relaxation in a fixed cell, 9 runs (8 atoms, 200 k-points): from 16 s (1 step) to 45 s (6 steps) on 16 vCPUs, summing to 4.8 min.", "r²SCAN+rVV10 finite-difference Γ-point phonons with their ground state, 4 runs (8 atoms): from 6.2 min to 19 min (both of those: 800 k-points) on 16 vCPUs, summing to 46 min.", "Together these used 14 vCPU-hours."]}}